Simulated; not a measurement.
{"material": "amorphous SiO₂/largely crystalline HfO₂ with an oxide layer of 50% Gd and 50% Ge", "family": "dipole layers between amorphous silica and largely crystalline hafnia", "design": {"dopant": "Ge", "codopant": "Gd", "share": 50}, "added_cations_1e14_per_cm2": {"Gd": 3.63, "Ge": 3.63}, "method": "Learned potentials made this structure. NEP89 quenched the two films, and PET-MAD relaxed them, and then, with every mass set to 25 u, melted the middle of the stack at 5000 K, held it at 3200 K for 4.5 ps, cooled it to 1400 K in 9 ps and then to 100 K, and relaxed it. r²SCAN in VASP at 420 eV (PAW, Γ point, dipole correction) then relaxed it for up to 12 steps, towards 0.12 eV/Å. Atoms tagged 0 stayed where the potentials put them, and those tagged 2 moved as one body. A threshold shift is the vacuum step of a blank, which is the same stack with a layer of HfO₂, less this stack's. The learned potential is poor for open 4f shells, so it melted Y in place of Gd, and only the DFT relaxation tells the two apart. There Gd is trivalent, with its 4f electrons held in the core, so their levels are left out of the gap. Our DFT code has no PAW file of Eu, Gd or Yb with 4f in the core, so VASP calculated these cells. The undoped ones are our DFT code's.", "check_against_measurements": "This method missed its check: for six elements, differences between mean shifts were 0.32 V off, where 0.25 was allowed and predicting no change gives 0.44. That supports a large change's direction, and not its size. The other quantities are unchecked. Measured with Gd alone, in other stacks: about −0.35 V from a cap of unknown dose, though +0.11 V without the gate's silicon overlayer (Caraveo-Frescas et al., Applied Physics Letters, 2012). No measured shift was compared for Ge.", "limits": "There is no silicon channel, gate metal or fixed charge, and the layer was put at the interface by hand. The potentials have no explicit long-range electrostatics. PET-MAD's energies favour large dipoles more than r²SCAN's do, so it probably exaggerates differences between layers. The slab's free faces can set its gap. The melt's height is fixed by an assumed volume for each oxide, which the added thickness mostly repeats.", "note": "This is one small glass. Its step scatters from glass to glass by 0.6 to 1.2 V, depending on the layer, so only the mean of many is a prediction. A state's shares are of its weight inside VASP's PAW spheres, and another division would give other shares.", "zero_of_the_shifts": "The blank only adds HfO₂ to HfO₂, which should shift nothing, yet its vacuum step lies 0.26 ± 0.05 V from that of the stack with no layer, for an unknown cause. So the zero of these shifts is unsure by about that much, and those from the blank were mostly more negative than the measured ones.", "threshold_shift_of_all_cells_V": {"mean": -0.28, "standard_error": 0.069, "cells": 125, "mean_from_the_stack_with_no_layer": -0.024}, "r2SCAN": {"vacuum_step_hafnia_less_silica_eV": -1.938, "slab_gap_eV": 3.98, "highest_filled_state_shares": {"Si": 0.01, "O": 0.9, "Hf": 0.0, "Ge": 0.0, "Gd": 0.09}, "lowest_empty_state_shares": {"Si": 0.0, "O": 0.15, "Hf": 0.85, "Ge": 0.0, "Gd": 0.0}, "threshold_shift_V": 0.458, "largest_force_left_eV_per_angstrom": 0.079, "dopants": {"Gd": {"effective_coordination_number": 4.84, "oxygen_bond_angstrom": 2.246, "share_of_its_oxygens_on_Si": 0.4, "share_of_its_oxygens_on_Hf": 0.4}, "Ge": {"effective_coordination_number": 3.94, "oxygen_bond_angstrom": 1.758, "share_of_its_oxygens_on_Si": 0.5, "share_of_its_oxygens_on_Hf": 0.21}}, "Si_O_Si_bridges": 40, "oxygens_on_one_Si": 16, "O_O_bonds": 0}, "structure_from_the_learned_potentials": {"cell_angstrom": [10.5, 10.5, 29.0], "elements": "Si O Si O O O O O O Si O O Si O O O Si O O O Si O O O Si O O O O O Si O Si Si Si Si Si Si O O O O O Si Si O O O Si O O Si O Si Si O O Si O Si O O O O Si O O O O O Si O O Hf O O O O O O O O Hf Hf O Hf O O Hf O O O O O O O O O Hf Hf Hf Hf Hf Hf Hf O Hf O O O O O Hf Hf Hf Hf O O O Hf O O O Hf O O O Hf O O O O O Hf Hf O O O O Hf O Hf O O O O O O O Ge O O O O O O O Ge Gd Gd Gd Ge Ge O O Gd", "tags": "0010100110000100011111110000010100001110001101101101011001100100011011102112212211121121212121122212121112211112112122112222112222121221121212211111111111111111111111", "positions_angstrom": [[4.132, 8.754, 5.76], [2.688, 8.373, 5.058], [1.354, 9.01, 14.519], [7.721, 10.191, 6.121], [0.733, 8.994, 16.045], [3.812, 10.216, 6.368], [1.936, 1.716, 5.878], [6.396, 1.96, 10.15], [5.55, 8.934, 10.861], [5.612, 3.394, 6.472], [0.353, 2.418, 7.968], [10.269, 0.332, 6.474], [8.254, 7.881, 8.295], [9.539, 2.727, 10.148], [8.756, 3.938, 7.73], [3.432, 5.638, 8.178], [9.342, 2.672, 8.562], [1.433, 1.376, 10.272], [2.545, 6.898, 18.272], [5.557, 4.446, 10.639], [5.574, 6.383, 16.508], [3.776, 2.817, 10.076], [7.717, 3.699, 12.238], [1.765, 6.174, 10.0], [0.407, 1.832, 6.43], [3.043, 1.366, 8.148], [9.001, 9.326, 8.278], [4.945, 4.82, 6.048], [0.233, 7.231, 5.38], [10.001, 1.37, 12.204], [9.237, 6.753, 5.818], [5.295, 8.424, 13.576], [8.638, 3.799, 6.104], [2.546, 6.866, 8.803], [3.883, 5.871, 6.623], [1.753, 7.31, 5.905], [3.769, 8.015, 13.256], [6.529, 4.697, 11.98], [3.506, 8.056, 9.416], [9.83, 2.774, 5.603], [2.514, 5.866, 5.728], [5.71, 3.415, 8.076], [1.166, 3.485, 11.654], [0.334, 2.218, 11.158], [7.04, 8.724, 5.902], [3.71, 6.394, 12.889], [1.995, 1.444, 16.426], [8.46, 1.379, 8.084], [5.436, 3.102, 9.673], [7.889, 8.66, 12.131], [4.424, 7.41, 6.648], [8.098, 7.244, 11.373], [5.634, 8.903, 5.098], [4.271, 5.225, 13.918], [10.179, 6.768, 13.302], [9.16, 6.843, 7.441], [8.917, 5.226, 5.39], [2.937, 1.41, 9.729], [8.03, 7.343, 9.767], [3.354, 1.25, 6.579], [6.888, 8.104, 7.424], [9.552, 6.708, 11.816], [7.098, 3.296, 5.807], [4.581, 2.198, 6.068], [8.854, 0.055, 7.234], [1.971, 5.17, 15.859], [3.709, 0.128, 10.271], [1.863, 7.658, 7.525], [6.933, 6.252, 11.867], [2.824, 8.328, 14.532], [3.966, 9.074, 10.565], [8.114, 7.74, 5.155], [9.143, 1.559, 23.888], [6.929, 1.635, 18.275], [8.006, 5.067, 20.331], [6.334, 1.556, 23.938], [9.144, 5.061, 23.885], [8.012, 8.688, 20.174], [1.404, 3.308, 22.126], [3.9, 8.557, 23.889], [2.687, 10.156, 18.382], [10.434, 5.064, 19.721], [1.416, 8.504, 18.547], [10.438, 10.306, 23.514], [5.554, 3.068, 18.72], [3.93, 3.48, 19.85], [3.894, 1.564, 23.884], [5.279, 5.113, 20.228], [7.772, 1.558, 22.415], [5.66, 0.071, 18.628], [3.936, 6.807, 21.929], [0.17, 10.267, 18.121], [9.15, 8.559, 23.888], [2.612, 3.323, 18.371], [4.976, 5.881, 17.944], [3.892, 5.061, 23.889], [6.333, 5.057, 23.939], [3.929, 3.314, 21.929], [6.675, 4.914, 18.789], [5.188, 6.808, 23.514], [6.851, 8.78, 18.32], [2.523, 5.059, 22.413], [9.532, 3.255, 19.789], [9.342, 6.816, 19.8], [3.971, 6.684, 19.736], [6.654, 3.308, 22.125], [10.441, 6.808, 23.51], [9.081, 6.6, 14.463], [0.227, 1.506, 20.068], [8.065, 1.554, 20.207], [6.973, 5.474, 16.446], [9.18, 3.307, 21.931], [8.765, 6.599, 16.416], [1.636, 1.564, 18.412], [7.771, 5.058, 22.414], [4.07, 10.074, 19.795], [9.183, 10.306, 21.93], [1.085, 5.058, 23.936], [7.758, 6.797, 18.444], [9.439, 10.358, 19.88], [1.084, 1.557, 23.942], [6.341, 8.559, 23.94], [6.658, 10.307, 22.122], [5.184, 3.308, 23.512], [8.094, 3.452, 18.331], [0.087, 8.556, 20.076], [6.659, 6.809, 22.128], [5.191, 10.306, 23.513], [1.408, 10.308, 22.126], [3.934, 10.305, 21.932], [10.334, 7.159, 17.954], [9.184, 6.809, 21.928], [9.812, 4.986, 16.556], [2.527, 8.559, 22.415], [2.52, 1.558, 22.415], [3.154, 1.513, 20.164], [2.729, 5.091, 20.303], [1.41, 6.81, 22.12], [0.818, 5.594, 13.299], [10.434, 3.307, 23.515], [1.486, 0.064, 14.008], [7.776, 8.558, 22.416], [1.091, 8.556, 23.938], [2.778, 8.482, 20.284], [9.794, 0.857, 15.658], [5.939, 7.936, 16.698], [6.535, 0.445, 12.865], [7.239, 1.88, 16.429], [0.028, 2.812, 17.939], [1.476, 4.436, 14.43], [5.259, 8.296, 19.548], [8.231, 10.428, 18.161], [5.543, 4.54, 13.269], [3.081, 4.106, 13.671], [0.404, 8.208, 13.508], [4.605, 5.947, 15.302], [8.49, 8.677, 16.475], [0.968, 1.316, 15.077], [1.233, 5.071, 17.838], [2.715, 4.753, 11.231], [9.022, 3.021, 16.219], [6.293, 9.334, 12.428], [9.696, 9.892, 16.665], [0.461, 2.961, 14.592], [3.166, 8.737, 11.952], [7.872, 1.663, 11.719]]}, "structure_after_r2SCAN": {"cell_angstrom": [10.5, 10.5, 29.0], "elements": "Si O Si O O O O O O Si O O Si O O O Si O O O Si O O O Si O O O O O Si O Si Si Si Si Si Si O O O O O Si Si O O O Si O O Si O Si Si O O Si O Si O O O O Si O O O O O Si O O Hf O O O O O O O O Hf Hf O Hf O O Hf O O O O O O O O O Hf Hf Hf Hf Hf Hf Hf O Hf O O O O O Hf Hf Hf Hf O O O Hf O O O Hf O O O Hf O O O O O Hf Hf O O O O Hf O Hf O O O O O O O Ge O O O O O O O Ge Gd Gd Gd Ge Ge O O Gd", "tags": "0010100110000100011111110000010100001110001101101101011001100100011011102112212211121121212121122212121112211112112122112222112222121221121212211111111111111111111111", "positions_angstrom": [[4.132, 8.754, 5.76], [2.688, 8.373, 5.058], [1.27, 8.944, 14.573], [7.721, 10.191, 6.121], [0.63, 8.898, 16.092], [3.812, 10.216, 6.368], [1.936, 1.716, 5.878], [6.377, 1.941, 10.138], [5.517, 8.948, 10.914], [5.612, 3.394, 6.472], [0.353, 2.418, 7.968], [10.269, 0.332, 6.474], [8.254, 7.881, 8.295], [9.535, 2.736, 10.149], [8.756, 3.938, 7.73], [3.432, 5.638, 8.178], [9.342, 2.672, 8.562], [1.405, 1.396, 10.275], [2.485, 6.831, 18.431], [5.484, 4.422, 10.637], [5.513, 6.268, 16.656], [3.767, 2.781, 10.065], [7.653, 3.708, 12.22], [1.761, 6.171, 10.002], [0.407, 1.832, 6.43], [3.043, 1.366, 8.148], [9.001, 9.326, 8.278], [4.945, 4.82, 6.048], [0.233, 7.231, 5.38], [10.003, 1.408, 12.231], [9.237, 6.753, 5.818], [5.244, 8.414, 13.639], [8.638, 3.799, 6.104], [2.546, 6.866, 8.803], [3.883, 5.871, 6.623], [1.753, 7.31, 5.905], [3.717, 8.003, 13.319], [6.455, 4.697, 11.971], [3.514, 8.032, 9.442], [9.83, 2.774, 5.603], [2.514, 5.866, 5.728], [5.71, 3.415, 8.076], [1.169, 3.521, 11.647], [0.325, 2.251, 11.17], [7.04, 8.724, 5.902], [3.648, 6.376, 12.996], [1.896, 1.32, 16.573], [8.46, 1.379, 8.084], [5.412, 3.078, 9.657], [7.841, 8.635, 12.186], [4.424, 7.41, 6.648], [8.044, 7.23, 11.399], [5.634, 8.903, 5.098], [4.222, 5.185, 13.993], [10.062, 6.705, 13.424], [9.16, 6.843, 7.441], [8.917, 5.226, 5.39], [2.905, 1.388, 9.724], [8.061, 7.376, 9.792], [3.354, 1.25, 6.579], [6.888, 8.104, 7.424], [9.434, 6.62, 11.941], [7.098, 3.296, 5.807], [4.581, 2.198, 6.068], [8.854, 0.055, 7.234], [1.935, 5.059, 15.98], [3.637, 0.092, 10.282], [1.863, 7.658, 7.525], [6.827, 6.256, 11.821], [2.76, 8.311, 14.586], [3.936, 9.054, 10.6], [8.114, 7.74, 5.155], [9.111, 1.457, 24.023], [6.856, 1.531, 18.441], [7.938, 4.963, 20.477], [6.302, 1.454, 24.073], [9.112, 4.959, 24.021], [7.948, 8.587, 20.323], [1.372, 3.205, 22.262], [3.867, 8.455, 24.024], [2.599, 10.059, 18.556], [10.35, 4.966, 19.875], [1.349, 8.409, 18.746], [10.406, 10.204, 23.65], [5.516, 2.967, 18.933], [3.873, 3.381, 19.997], [3.862, 1.462, 24.019], [5.218, 5.034, 20.365], [7.739, 1.456, 22.55], [5.586, -0.021, 18.814], [3.903, 6.704, 22.064], [0.097, 10.137, 18.253], [9.118, 8.457, 24.024], [2.576, 3.19, 18.515], [4.893, 5.755, 18.082], [3.859, 4.959, 24.025], [6.301, 4.955, 24.074], [3.897, 3.212, 22.064], [6.613, 4.805, 18.944], [5.156, 6.706, 23.65], [6.787, 8.691, 18.49], [2.49, 4.957, 22.548], [9.472, 3.153, 19.932], [9.279, 6.718, 19.945], [3.917, 6.589, 19.873], [6.622, 3.206, 22.261], [10.409, 6.706, 23.646], [8.993, 6.611, 14.629], [0.167, 1.391, 20.19], [8.019, 1.466, 20.374], [6.921, 5.365, 16.626], [9.148, 3.204, 22.067], [8.689, 6.531, 16.58], [1.572, 1.466, 18.546], [7.739, 4.956, 22.55], [3.998, 9.978, 19.943], [9.151, 10.204, 22.066], [1.052, 4.956, 24.071], [7.698, 6.698, 18.612], [9.374, 10.262, 20.022], [1.052, 1.455, 24.077], [6.308, 8.457, 24.076], [6.625, 10.205, 22.258], [5.151, 3.206, 23.648], [8.032, 3.342, 18.492], [0.018, 8.468, 20.256], [6.627, 6.707, 22.263], [5.159, 10.204, 23.648], [1.375, 10.206, 22.262], [3.902, 10.202, 22.067], [10.268, 7.092, 18.128], [9.152, 6.707, 22.064], [9.75, 4.942, 16.71], [2.494, 8.457, 22.55], [2.488, 1.456, 22.551], [3.094, 1.412, 20.326], [2.679, 4.99, 20.439], [1.378, 6.708, 22.256], [0.661, 5.501, 13.46], [10.402, 3.204, 23.65], [1.384, 0.007, 14.092], [7.743, 8.456, 22.551], [1.058, 8.454, 24.073], [2.723, 8.383, 20.442], [9.724, 0.785, 15.8], [5.894, 7.815, 16.878], [6.491, 0.438, 12.936], [7.125, 1.794, 16.604], [-0.028, 2.733, 18.095], [1.432, 4.372, 14.527], [5.179, 8.199, 19.68], [8.145, 10.348, 18.352], [5.474, 4.534, 13.267], [3.031, 4.07, 13.756], [0.347, 8.125, 13.553], [4.601, 5.852, 15.396], [8.413, 8.594, 16.683], [0.897, 1.244, 15.192], [1.194, 4.975, 17.984], [2.777, 4.746, 11.207], [8.922, 2.96, 16.355], [6.25, 9.324, 12.491], [9.659, 9.787, 16.768], [0.424, 2.888, 14.705], [3.14, 8.704, 11.989], [7.845, 1.643, 11.74]]}, "run_times": ["melt and quench of 2 cells with the learned potential PET-MAD, 64 runs (166 atoms): 2,104 to 4,694 s each on 4 vCPUs (AMD EPYC, Intel Xeon).", "r²SCAN relaxation in VASP, 128 runs (166 atoms): 551 to 18,823 s each on 16 vCPUs (AMD EPYC, Intel Xeon).", "HSE06 single point in VASP, 4 runs (166 atoms): 1,430 to 2,333 s each on 16 vCPUs (AMD EPYC, Intel Xeon)."]}